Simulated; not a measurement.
{"formula": "Y6Cu2In", "space_group": "Immm", "property": "Bader charges", "method": {"name": "r²SCAN, with Bader's analysis of the density", "program": "our DFT code", "known_error": "In our tests on over 100 crystals, our DFT code's and VASP's mean charges of an element differed by 0.01 e in the median, and by about 0.3 e at most, in perchlorates, where our DFT code's match a calculation with all the electrons."}, "notes": ["Sites are numbered by element in the order of the structure's list, and are given only where an element's atoms differ by 0.05 e or more.", "A Bader charge is not an oxidation state: in a salt it's usually smaller, and in an alloy it also counts how the atoms share the space.", "Our own script averages the atoms' charges, and gives any maximum of the density on a bond between two like atoms of a non-metal or metalloid to those atoms.", "Electrons between the atoms, as in an electride, count as an atom's unless the density has a maximum there."], "caution": "The crystal's structure or ground state is in some doubt; see the notes after the results.", "structure": {"cell": {"a": 9.462, "b": 9.921, "c": 10.245}, "sites": [["Y", "8l", 0, 0.302, 0.2357], ["Y", "8m", 0.1931, 0, 0.1765], ["Y", "8n", 0.2856, 0.3165, 0], ["Cu", "4g", 0, 0.1534, 0], ["Cu", "4i", 0, 0, 0.3814], ["In", "2b", 0, 0.5, 0.5], ["In", "2d", 0.5, 0, 0.5]], "relaxed_in": "r²SCAN", "starting_structure": "a calculated one from the Alexandria database"}, "values": {"mean_charges_e": {"Y": 1.09, "Cu": -2.03, "In": -2.49}, "charges_of_unlike_sites_e": {"Y1": 0.78, "Y2": 1.23, "Y3": 1.27, "In1": -2.62, "In2": -2.36}, "mean_basin_volumes_Å3": {"Y": 22.6, "Cu": 29.3, "In": 46.1}}, "ground_state": {"method": "r²SCAN", "program": "our DFT code", "energy_above_hull_meV_per_atom": 11, "magnetic_order": "ferromagnetic", "kind_of_order_is_decided_in_this_method": false}, "notes_on_the_results": {"notes": ["The remaining notes are on the crystal's structure and ground state.", "DFT often gives a metal weak moments that the real one lacks, so this one's may not be real."]}, "run_times": {"this_property": ["Our DFT code, r²SCAN single point with Bader charges (18 atoms, 192 k-points, spin-polarised): 80 s on 16 vCPUs (AMD EPYC)."]}}